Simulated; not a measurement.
{"formula": "Ca6As2PI3", "space_group": "C2/m", "property": "relaxed structure and formation energy", "method": {"name": "r²SCAN+rVV10", "program": "dft"}, "notes": ["A learned potential took the relaxation's first steps, and DFT finished it. No distortion of lower symmetry was looked for, except any that an order of spins or orbitals brings, so the crystal may be unstable against one.", "The values with spin–orbit coupling rest on a further run, with no atom moved. All the others leave it out.", "The hull is built from a list of measured and predicted phases of these elements, in the same method. Most of those were relaxed by a learned potential and then loosely by DFT, which in a few left the potential's cell as it was.", "A label such as Ca1 counts that element's sites, in the structure's order.", "Our list of phases has no other structure of this formula, so none was compared.", "The gap in r²SCAN+rVV10 is typically 20 to 30% too narrow, by our tests."], "structure": {"cell": {"a": 7.509, "b": 13.003, "c": 7.792, "beta": 108.72}, "sites": [["Ca", "4i", 0.2639, 0, 0.8063], ["Ca", "8j", 0.2287, 0.1642, 0.1935], ["As", "4g", 0, 0.3333, 0], ["P", "2a", 0, 0, 0], ["I", "2d", 0, 0.5, 0.5], ["I", "4h", 0, 0.1668, 0.5]], "relaxed_in": "r²SCAN+rVV10", "before_relaxation": {"source": "a calculated one from the Alexandria database", "space_group": "C2/m", "cell": {"a": 7.567, "b": 13.105, "c": 7.911, "beta": 108.6}, "sites": [["Ca", "4i", 0.2637, 0, 0.8081], ["Ca", "8j", 0.2277, 0.1638, 0.1916], ["As", "4g", 0, 0.3333, 0], ["P", "2a", 0, 0, 0], ["I", "2d", 0, 0.5, 0.5], ["I", "4h", 0, 0.1668, 0.5]]}}, "values": {"formation_energy_eV_per_atom": -1.65, "energy_above_hull_meV_per_atom": 0, "cohesive_energy_eV_per_atom": 3.93, "band_gap_eV": 1.82, "gap_is_direct": false, "least_direct_gap_eV": 2.12, "density_g_per_cm3": 3.7, "volume_Å3_per_atom": 30.02, "magnetic_order": "none", "formation_energy_with_spin_orbit_eV_per_atom": -1.643, "band_gap_with_spin_orbit_eV": 1.75, "least_direct_gap_with_spin_orbit_eV": 2.1, "dimensions_of_bonding": 3, "is_polar": false, "nearest_neighbours_Å": {"Ca–P": 2.85, "Ca–As": 2.9, "Ca–I": 3.36}, "neighbours": {"Ca1": "1 P at 2.85 Å, 2 As at 2.90 Å and 3 I (2 at 3.36 and 1 at 3.40 Å) [CaPAs₂I₃ octahedron, angles 80 to 98°]", "Ca2": "1 P at 2.85 Å, 2 As at 2.90 Å and 3 I (2 at 3.36 and 1 at 3.40 Å) [CaPAs₂I₃ octahedron, angles 80 to 98°]", "As": "6 Ca at 2.90 Å", "P": "6 Ca at 2.85 Å", "I1": "6 Ca (4 at 3.36 and 2 at 3.40 Å)", "I2": "6 Ca (4 at 3.36 and 2 at 3.40 Å)"}, "shortest_distances_of_other_pairs_Å": {"Ca–Ca": 3.77}, "lowest_mixture_of_other_formulas": [{"formula": "Ca2AsI", "space_group": "R-3m", "share_of_atoms": 0.667, "formation_energy_eV_per_atom": -1.653, "structure_is_from": "the Materials Project"}, {"formula": "Ca2PI", "space_group": "R-3m", "share_of_atoms": 0.333, "formation_energy_eV_per_atom": -1.647, "structure_is_from": "the Materials Project"}], "energy_above_that_mixture_meV_per_atom": 0}, "notes_on_the_results": {"notes": ["Through its 2 As, 1 P and 3 I, each Ca shares edges with 12 Ca, and corners with 6 Ca (Ca–P/As/I–Ca 179 to 180°).", "The formation energy is relative to fcc Ca, grey As, black P (measured enthalpies usually start from red P or else from white P, which lies higher) and solid I₂.", "No moments survive from a start with parallel spins.", "The band gap is indirect, from Γ to the zone-boundary point k = (0.5, 0.5, −0.5). The least direct gap lies at a point near k = (0.09, 1, −0.06). Here k is in the reciprocal axes of the conventional cell."], "on_the_method": {"known_error": "On compounds with a large volume per atom in our tests, it missed measured formation enthalpies by 0.06 eV per atom and volumes by 1.7% on average. Its competing phases and elements may have used any of our builds. Put on one zero, their energies agreed within 0.13 meV per atom in nine of ten, but about one magnetic run in fifty ended in another state."}}, "run_times": {"relaxation_and_ground_state": ["The learned potential PET-MAD, first guess at the structure, which DFT may not use (12 atoms): 14 s on 4 vCPUs (AMD EPYC).", "r²SCAN+rVV10 single point, 2 runs (12 atoms, 3×3×3 k-mesh): 14 s and 22 s (spin-polarised) on 4 vCPUs (Intel Xeon).", "r²SCAN+rVV10 single point (12 atoms, 5×5×5 k-mesh): 6 s on 16 vCPUs (AMD EPYC).", "r²SCAN+rVV10 relaxation (12 atoms, 3×3×3 k-mesh, 5 steps): 14 s on 16 vCPUs (Intel Xeon).", "r²SCAN+rVV10 single point with band energies, 3 runs (12 atoms, 3×3×3 k-mesh): from 11 s (bands at 47 k-points) to 16 s (bands at 69 k-points) on 16 vCPUs (Intel Xeon), summing to 39 s.", "r²SCAN+rVV10+SOC single point with band energies (12 atoms, 3×3×3 k-mesh, bands at 12 k-points): 19 s on 16 vCPUs (Intel Xeon).", "Together these used 24 vCPU-minutes."]}}